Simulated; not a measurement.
{"formula": "Li4ZnF7", "space_group": "Cm", "property": "band gap", "method": {"name": "HSE06, without phonons or spin–orbit coupling", "program": "dft", "known_error": "We have no test on such magnets, and in our tests on 44 magnetic insulators of 3d metals HSE06 missed the measured gap by 0.7 eV on average."}, "notes": ["The least direct gap is taken within one spin.", "HSE06's band edges were sought on its k-mesh, at points where the ground state's bands lie at or near their edges, and where its own levels pointed to a narrower gap. So a place that symmetry doesn't fix is usually taken from those bands, and is only rough.", "Coordinates of k are in the reciprocal axes of the conventional cell.", "The remaining notes are on the crystal's structure and ground state.", "Without a U, r²SCAN can turn an insulating oxide or halide with moments into a metal.", "r²SCAN can give a metal moments that are too large, or that the real one lacks, and can choose the wrong order."], "structure": {"cell": {"a": 9.474, "b": 2.901, "c": 9.341, "beta": 111.81}, "sites": [["Li", "2a", 0, 0, 0], ["Li", "2a", 0.1064, 0, 0.3702], ["Li", "2a", 0.315, 0, 0.118], ["Li", "2a", 0.6942, 0, 0.8411], ["Zn", "2a", 0.8993, 0, 0.5434], ["F", "2a", 0.0522, 0, 0.7382], ["F", "2a", 0.2856, 0, 0.5934], ["F", "2a", 0.3393, 0, 0.9158], ["F", "2a", 0.505, 0, 0.4708], ["F", "2a", 0.6488, 0, 0.0267], ["F", "2a", 0.7386, 0, 0.3495], ["F", "2a", 0.9552, 0, 0.183]], "relaxed_in": "r²SCAN", "starting_structure": "a calculated one from the Alexandria database"}, "values": {"band_gap_eV": 0.22, "gap_type": "indirect, but nearly direct", "valence_top_at": "near k = (0, 0.17, 0)", "conduction_bottom_at": "Γ", "least_direct_gap_eV": 0.23, "least_direct_gap_at": "Γ", "sizes_of_the_largest_moments_within_atomic_spheres_μB": {"F": 0.24, "Zn": 0.24}}, "ground_state": {"method": "r²SCAN", "program": "dft", "energy_above_hull_meV_per_atom": 77, "band_gap_eV": 0.0, "magnetic_order": "ferromagnetic"}, "notes_on_the_results": {"notes": ["Both edges belong to the minority spin.", "The remaining notes are on the crystal's structure and ground state.", "The ground state's Fermi level lies about 0.2 eV below a gap of about 6.9 eV, with 1 hole between them for every 12 atoms."]}, "run_times": {"this_property": ["HSE06 single point with band energies, 2 runs (12 atoms, 144 k-points, spin-polarised): 31 s (bands at 5 k-points) and 88 s (bands at 8 k-points) on 16 vCPUs."]}}